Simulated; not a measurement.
{"material": "amorphous Fe₅₉Co₂₁Hf₂₀", "nominal_atomic_percent": {"Co": 21.0, "Fe": 59.0, "Hf": 20.0}, "how_its_cells_were_made": "The learned potential PET-OMat-S 1.0 cooled 4 melts of about 100 atoms (starting temperature 1700 to 1900 K) at 14 to 40 K/ps, with its pressure corrected to DFT's, to 45% of their starting temperature, and then to 300 K in a few ps. VASP, in r²SCAN at one k-point, with collinear spin from a ferromagnetic start, then relaxed each glass's atoms and volume at 0 K. So fast a quench leaves more disorder than a real glass has, and the composition may really crystallise or unmix.", "cell": "Number 3 of 4. One cell's values scatter about the glass's.", "atoms_in_the_cell": {"Co": 20, "Fe": 58, "Hf": 20}, "structure": {"method": "A learned potential's quench, relaxed in r²SCAN by VASP.", "cubic_cell_side_angstrom": 11.008, "positions_angstrom": {"Co": [[8.3, 6.93, 7.36], [10.63, 6.97, 3.2], [1.69, 5.69, 0.01], [5.0, 4.33, 1.8], [7.24, 10.13, 4.18], [6.87, 5.31, 10.98], [10.79, 10.66, 1.42], [3.24, 6.38, 5.91], [6.35, 6.32, 8.76], [6.67, 0.65, 2.45], [2.88, 3.88, 6.32], [8.28, 2.48, 2.71], [9.84, 1.05, 7.21], [3.54, 6.39, 1.49], [5.17, 0.71, 4.6], [1.62, 7.66, 4.53], [9.41, 2.94, 8.65], [10.57, 6.08, 0.9], [5.89, 6.72, 1.75], [2.9, 7.57, 10.28]], "Fe": [[0.42, 3.81, 0.87], [7.58, 9.16, 1.6], [4.66, 5.12, 7.44], [1.56, 7.8, 1.55], [10.19, 8.42, 1.18], [7.48, 1.33, 4.82], [10.76, 4.73, 9.58], [7.26, 9.0, 8.47], [10.47, 6.3, 7.73], [9.02, 8.65, 3.52], [0.84, 0.11, 8.05], [3.35, 8.78, 6.31], [2.47, 1.08, 9.48], [2.74, 3.99, 1.37], [3.95, 0.19, 0.49], [2.17, 2.13, 5.05], [1.89, 3.43, 10.05], [8.96, 9.81, 10.56], [7.85, 10.79, 6.73], [4.18, 8.74, 0.86], [5.04, 1.33, 9.39], [5.1, 10.03, 2.76], [7.03, 4.93, 6.71], [1.26, 7.66, 6.93], [8.21, 4.84, 8.81], [1.22, 3.19, 3.17], [4.12, 7.38, 8.34], [1.07, 10.04, 5.87], [6.22, 7.9, 10.67], [3.84, 2.54, 10.95], [7.31, 4.66, 2.38], [3.66, 3.07, 8.39], [9.18, 0.16, 3.08], [5.95, 5.5, 4.21], [9.94, 4.48, 2.88], [3.08, 10.45, 4.45], [6.23, 3.42, 8.8], [1.71, 1.49, 0.99], [8.4, 6.7, 1.84], [6.27, 10.54, 0.16], [5.49, 9.82, 5.83], [0.4, 9.35, 3.46], [1.34, 5.6, 2.55], [7.84, 2.51, 6.98], [2.2, 9.18, 8.35], [5.9, 0.8, 7.27], [8.49, 0.82, 0.86], [1.01, 0.67, 3.46], [9.5, 4.35, 6.67], [6.62, 7.93, 3.65], [10.41, 7.99, 5.52], [7.81, 3.72, 4.75], [0.49, 7.4, 9.83], [10.43, 2.01, 1.98], [2.49, 10.13, 2.15], [6.01, 2.88, 3.38], [9.78, 10.46, 5.28], [8.02, 8.65, 5.86]], "Hf": [[0.67, 5.25, 5.29], [3.3, 0.59, 6.89], [6.27, 2.49, 0.61], [2.07, 5.58, 8.29], [3.69, 1.68, 2.73], [8.8, 7.08, 10.09], [8.53, 6.2, 4.72], [3.94, 7.81, 3.65], [1.5, 9.86, 10.69], [8.9, 3.82, 0.29], [3.46, 4.63, 3.93], [10.7, 1.37, 10.21], [0.87, 2.82, 7.57], [9.99, 9.22, 7.98], [5.79, 7.27, 6.25], [4.41, 5.2, 10.31], [7.74, 0.84, 9.24], [5.3, 2.99, 5.95], [4.69, 9.78, 9.04], [10.2, 2.26, 4.84]]}}, "density": {"method": "The volume that VASP's r²SCAN gave after the learned potential's quench.", "known_error": "Against 31 measured amorphous metals it was 3% high on average, and its root-mean-square error in a change was 9%.", "g_per_cm3": 9.94}}